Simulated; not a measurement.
{"formula": "WNi4Pd", "space_group": "F-43m", "property": "magnetic ground state among collinear orders", "method": {"name": "r²SCAN", "program": "dft", "known_error": "On metals of V to Ni other than oxides and halides in our tests, it told rightly whether a magnet has a net moment or is an antiferromagnet in 82 of 96, made strong magnets' net moments 14% too large on average, and gave moments to 13 of 22 that have no magnetic order. Its competing phases and elements may have used any of our builds. Put on one zero, their energies agreed within 0.13 meV per atom in nine of ten, but about one magnetic run in fifty ended in another state."}, "notes": ["The moments are spins alone, and a site's is that within a sphere whose radius is about 0.4 of its atom's shortest bond.", "The values with spin–orbit coupling rest on a further run, with no atom moved and the spins started along c. All the others leave it out.", "Moments that are too large can reverse the polarisation's sign, as they do in iron.", "In our tests r²SCAN made most magnetic metals' net moments too large, a few by over half. A weak moment can be several times too large, and even a large one may not be real."], "caution": "Some of these results are doubtful; see the notes after them.", "values": {"magnetic_order": "ferromagnetic", "kind_of_order_is_decided_in_this_method": false, "net_moment_μB_per_formula_unit": 0.81, "magnetisation_T": 0.13, "site_moments_μB": {"Ni": 0.24}, "spin_polarisation_at_fermi_level_percent": -3, "with_spin_orbit": {"sizes_of_spin_moments_μB": {"Ni": 0.17}, "net_spin_moment_μB_per_formula_unit": 0.57}, "without_it_on_the_same_k_points": {"sizes_of_spin_moments_μB": {"Ni": 0.16}, "net_spin_moment_μB_per_formula_unit": 0.52}, "list_of_orders": [{"order": "parallel spins", "energy_meV_per_magnetic_atom": 0}, {"order": "no moments", "energy_meV_per_magnetic_atom": 0.1}]}, "structure": {"cell": {"a": 6.563}, "sites": [["W", "4a", 0, 0, 0], ["Ni", "16e", 0.6251, 0.6251, 0.6251], ["Pd", "4c", 0.25, 0.25, 0.25]], "relaxed_in": "r²SCAN", "starting_structure": "a calculated one from the Alexandria database"}, "ground_state": {"method": "r²SCAN", "program": "dft", "energy_above_hull_meV_per_atom": 35}, "notes_on_the_results": {"notes": ["By their coarse meshes of k-points, the list's energies can be several meV off.", "The polarisation is averaged over about 0.1 eV, and is negative since it favours the minority spin.", "The magnetic order is undecided, since the lowest states are too close to rank with confidence. One of them has no moments, and the values are for another. DFT often gives a metal weak moments that the real one lacks, so this one's may not be real.", "This is the lowest state found from eight collinear starts. The list's distances and energies, per Ni, are from rougher runs with fewer k-points, on the structure relaxed from parallel spins. With the two compared states relaxed and with the full k-points, the best other state lies 1.5 meV per Ni higher.", "Its states at the Fermi level have no value with spin–orbit coupling, since the ground state and the further runs with it and without it don't all have the same net moment, which may or may not be the coupling's doing."]}}